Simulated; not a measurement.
{"formula": "Cs2ZrO3", "space_group": "Cmcm", "property": "Seebeck coefficient against doping and temperature", "of": {"carriers": "electrons"}, "method": {"name": "Boltzmann equation at a constant relaxation time, on HSE06's bands with spin–orbit coupling, as our own script fitted them to its levels and r²SCAN's", "program": "The DFT code and BoltzTraP2 26.3.1", "known_error": "In our only tests with gaps over 1 eV in r²SCAN, on three oxides and TiCoSb, whose gaps reach 2.2 eV, it fell short of all 14 measured coefficients, typically by a third."}, "notes": ["BoltzTraP2 interpolated the bands from 180 k-points that symmetry leaves distinct, and misses further points near the edges by about 2 meV.", "Each mass is that of one parabolic band with as many electrons and the same conductivity or Seebeck coefficient.", "The values without an axis are for grains of all orientations side by side.", "While one sign of carrier conducts, the coefficient depends on how the relaxation time changes with energy, and not on its length. The second set of values has scattering in proportion to the density of states, which in doped crystals missed measurements by more, nearly always falling short, and sometimes had the wrong sign.", "Doping only moves the Fermi level in the static crystal's bands, which is crude at 10²¹ per cm³. Phonon drag and polarons are left out, and whether the crystal can be so doped or so heated isn't calculated.", "The remaining notes are on the crystal's structure and ground state.", "The gap in r²SCAN is typically 20 to 30% too narrow, by our tests."], "values": {"net_doping_per_cm3": [1e+18, 1e+19, 1e+20, 1e+21], "seebeck_coefficient_microvolt_per_K": {"300 K": [-506, -313, -150, -44], "600 K": [-622, -424, -236, -78], "900 K": [-677, -479, -284, -106]}, "seebeck_coefficient_with_scattering_by_density_of_states_microvolt_per_K": {"300 K": [-426, -234, -85, -23], "600 K": [-542, -346, -168, -48], "900 K": [-608, -411, -222, -69]}, "seebeck_coefficient_by_axis_microvolt_per_K": {"a": {"300 K": [-507, -314, -148, -35], "600 K": [-614, -416, -227, -63], "900 K": [-663, -464, -269, -87]}, "b": {"300 K": [-500, -308, -164, -60], "600 K": [-650, -454, -269, -97], "900 K": [-709, -511, -316, -124]}, "c": {"300 K": [-507, -313, -150, -45], "600 K": [-622, -425, -237, -84], "900 K": [-680, -482, -288, -116]}}, "conductivity_over_relaxation_time_1e18_per_ohm_m_s": {"300 K": [0.033, 0.33, 3.2, 30], "600 K": [0.032, 0.31, 3.1, 28], "900 K": [0.03, 0.3, 3.0, 27]}, "conductivity_over_relaxation_time_by_axis_1e18_per_ohm_m_s": {"a": {"300 K": [0.046, 0.46, 4.5, 36], "600 K": [0.043, 0.42, 4.2, 33], "900 K": [0.038, 0.38, 3.7, 30]}, "b": {"300 K": [0.011, 0.11, 0.98, 15], "600 K": [0.011, 0.11, 1.2, 15], "900 K": [0.012, 0.12, 1.3, 14]}, "c": {"300 K": [0.043, 0.43, 4.1, 38], "600 K": [0.041, 0.41, 4.0, 37], "900 K": [0.039, 0.39, 3.9, 36]}}, "fermi_level_above_the_conduction_band_bottom_eV": {"300 K": [-0.08, -0.02, 0.06, 0.26], "600 K": [-0.23, -0.11, 0.02, 0.25], "900 K": [-0.4, -0.22, -0.04, 0.23]}, "conductivity_mass_in_electron_masses": {"300 K": [0.85, 0.85, 0.88, 0.94], "600 K": [0.89, 0.9, 0.91, 0.99], "900 K": [0.94, 0.94, 0.95, 1.1]}, "seebeck_mass_in_electron_masses": {"300 K": [1.1, 1.1, 1.3, 1.5], "600 K": [1.4, 1.4, 1.4, 1.4], "900 K": [1.4, 1.4, 1.4, 1.3]}, "highest_power_factor_over_relaxation_time_1e10_W_per_m_K2_s": {"300 K": 8.2, "600 K": 23, "900 K": 35}, "doping_at_that_power_factor_per_cm3": {"300 K": 3e+20, "600 K": 4e+20, "900 K": 5e+20}, "seebeck_coefficient_at_that_power_factor_microvolt_per_K": {"300 K": -97, "600 K": -137, "900 K": -160}, "with_a_coefficient_of_at_least_100_microvolt_per_K": {"highest_power_factor_over_relaxation_time_1e10_W_per_m_K2_s": {"300 K": 8.2}, "doping_at_that_power_factor_per_cm3": {"300 K": 3e+20}, "seebeck_coefficient_at_that_power_factor_microvolt_per_K": {"300 K": -100}}, "gap_of_these_bands_eV": 5.39}, "structure": {"cell": {"a": 11.35, "b": 7.73, "c": 5.954}, "sites": [["Cs", "8g", 0.1632, 0.1459, 0.25], ["Zr", "4c", 0, 0.5833, 0.25], ["O", "4c", 0, 0.8313, 0.25], ["O", "8e", 0.3824, 0, 0]], "relaxed_in": "r²SCAN", "starting_structure": "a calculated one from the Materials Project"}, "ground_state": {"method": "r²SCAN", "program": "dft", "energy_above_hull_meV_per_atom": 0, "magnetic_order": "none"}, "notes_on_the_results": {"notes": ["The bands are r²SCAN's, corrected by a fit to HSE06's own levels at 38 k-points. Near the edges the fit misses a point that is left out of it by about 5 meV, on average.", "The bands have a gap of 5.39 eV, against a gap of 4.43 eV in r²SCAN with spin–orbit coupling.", "Within 0.3 eV of their bottom, the conduction bands have minima at the zone-boundary point k = (1, 0, 0) (one valley) and at Γ (one valley, 0.07 eV higher). Here k is in the reciprocal axes of the conventional cell. Valleys with a barrier of under 15 meV between them count as one.", "The highest power factor is sought among the dopings of 10¹⁷ to 10²¹ per cm³ that give the coefficient the carriers' own sign, and leave the Fermi level within 0.5 eV of the gap. At 300 K its coefficient is under 100 μV/K in size, so the carriers' own conduction of heat would leave a poor thermoelectric."]}, "run_times": {"this_property": ["r²SCAN+SOC single point with band energies, 6 runs (12 atoms, 36 k-points): from 6 s (bands at 8 k-points) to 31 s (bands at 134 k-points) on 16 vCPUs (AMD EPYC), summing to 89 s.", "Gaussian-process model of a hybrid's correction to the bands, 3 runs: 1 to 2 s each on 4 vCPUs (AMD EPYC), summing to 5 s.", "HSE06+SOC single point with band energies, 2 runs (12 atoms, 3×3×3 k-mesh, light settings): 73 s (bands at 12 k-points) and 2.0 min (bands at 18 k-points) on 16 vCPUs (AMD EPYC).", "BoltzTraP2, band interpolation and Boltzmann transport (12 atoms, 15 bands, 180 irreducible k-points): 4 s on 4 vCPUs (AMD EPYC).", "BoltzTraP2, band interpolation and search for valleys (12 atoms, 15 bands, 180 irreducible k-points): 2 s on 4 vCPUs (AMD EPYC).", "Together these used 76 vCPU-minutes."]}}